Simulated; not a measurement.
{"formula": "LaNiRhSnP", "space_group": "P4/nmm", "property": "plasma frequency and Fermi velocity", "method": {"name": "r²SCAN", "program": "The DFT code and BoltzTraP2 26.3.1", "known_error": "In our tests on 28 metals, its plasma frequencies missed the measured ones by 13% in the median and were mostly too high, most of all in the magnets Fe and FeSn, at 1.7 and 2.6 times the measured."}, "notes": ["BoltzTraP2 interpolated the bands from 276 irreducible k-points. The sums over the Fermi surface are at 300 K, without spin–orbit coupling. The plasma frequency is Drude's, unscreened. All electrons are taken to have one mean free path λ, which isn't calculated. Correlations that make electrons heavier are left out."], "values": {"plasma_frequency_eV": 3.46, "rms_fermi_velocity_1e5_m_per_s": 3.77, "resistivity_times_mean_free_path_1e-16_ohm_m2": 17.9, "lowest_plasma_frequency_eV": 3.43, "highest_plasma_frequency_eV": 3.52, "resistivity_times_mean_free_path_along_best_axis_1e-16_ohm_m2": 17.5, "resistivity_times_mean_free_path_along_worst_axis_1e-16_ohm_m2": 18.8}, "structure": {"origin_choice": 2, "cell": {"a": 4.158, "c": 10.436}, "sites": [["La", "2c", 0.25, 0.25, 0.2339], ["Ni", "2c", 0.25, 0.25, 0.6574], ["Rh", "2a", 0.75, 0.25, 0], ["Sn", "2b", 0.75, 0.25, 0.5], ["P", "2c", 0.25, 0.25, 0.8692]], "relaxed_in": "r²SCAN", "starting_structure": "a calculated one from the Open Quantum Materials Database"}, "ground_state": {"method": "r²SCAN", "program": "dft", "energy_above_hull_meV_per_atom": 26, "magnetic_order": "none"}, "notes_on_the_results": {"notes": ["The plasma frequency is 3.43 eV in the ab plane and 3.52 along c, with a root mean square of 3.46. On their own k-mesh, these sums have 0.58 states per eV and atom at the Fermi level.", "The resistivity times λ is 17.5 × 10⁻¹⁶ Ω m² in the ab plane and 18.8 along c, with a harmonic mean of 17.9."]}, "run_times": {"this_property": ["r²SCAN single point with band energies (10 atoms, 256 k-points, bands at 50 k-points): 19 s on 4 vCPUs (AMD EPYC).", "r²SCAN single point with band energies, 4 runs (10 atoms, 256 k-points): from 11 s (bands at 126 k-points) to 17 s (bands at 320 k-points) on 16 vCPUs (AMD EPYC), summing to 56 s.", "BoltzTraP2, band interpolation and Boltzmann transport, 3 runs (10 atoms, 6 bands): from 4 s (50 irreducible k-points) to 5 s (276 irreducible k-points) on 4 vCPUs (AMD EPYC), summing to 14 s.", "Together these used 17 vCPU-minutes."]}}